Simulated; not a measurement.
{"formula": "YbHfP2", "space_group": "R-3m", "property": "orbital make-up of the electronic states", "method": {"name": "r²SCAN, with Löwdin's projections of the states", "program": "our DFT code", "known_error": "In our tests on 61 crystals, our DFT code and VASP agreed within 0.05 eV on a centre and 1 point on a share nine times in ten, but another choice of orbitals often changes a share by 10 to 60% of itself, and typically moves a centre by 0.1 eV, or by 0.3 for an early metal's d and 0.7 for a metal's p."}, "notes": ["Our DFT code projects the states on free atoms' orbitals, made orthogonal by Löwdin's method, and our own script averages over energy, so counts and shares are approximate.", "A shell's centre is the mean energy of the middle 80% of its filled states, over all its element's atoms, and its marks are the means around their 10% and 90% points. Its count includes its share of the bonds, so a formally empty shell has one too.", "Energies are from the Fermi level, and states are counted down to −12 eV, or −17 for Yb 5d, Hf 5d and P 3p. A shell may have gaps between its marks, so its centre is a mean and needn't be a level. Weight in a distant band can pull a mark far out, and the centre too.", "Densities of states are of both spins, and are converged to about 5%, except beside narrow peaks and in dips. Those at the Fermi level are averaged over about 0.1 eV, so beside a steep edge they take in its tail.", "The rest of the states lies in shells that aren't named, such as most elements' outer s, or in no orbital, as between the atoms. Most metals' empty p shells aren't projected on, so their neighbours' counts and shares take in part of that weight.", "The d shell of Yb is wide enough to take in part of the neighbours' states, so its weight in the filled states and at the Fermi level can be too high.", "These states are calculated without spin–orbit coupling, which would split Hf 5d and Yb 4f.", "The remaining notes are on the crystal's structure and ground state.", "r²SCAN binds trivalent Yb too weakly, by about 0.6 eV for each Yb atom beyond its usual error, and divalent YbCl₂ by 0.4, in our tests against measurement. It also puts Yb's filled 4f levels too high, which narrows the gap of a compound of divalent Yb or closes it."], "values": {"filled_shells": {"Yb 5d": {"electrons_per_atom": 2.0, "centre_eV": null, "lower_mark_eV": null, "upper_mark_eV": -1.2}, "Yb 4f": {"electrons_per_atom": 13.6, "centre_eV": -0.31, "lower_mark_eV": -0.4, "upper_mark_eV": -0.2}, "Hf 5d": {"electrons_per_atom": 2.8, "centre_eV": null, "lower_mark_eV": null, "upper_mark_eV": -1.0}, "P 3p": {"electrons_per_atom": 3.8, "centre_eV": -3.11, "lower_mark_eV": -4.8, "upper_mark_eV": -1.7}}, "states_at_the_fermi_level_per_eV_per_atom": 0.39, "mean_states_per_eV_per_atom_in_ranges_from_the_fermi_level": {"−1.5 to 0 eV": 2.42, "−0.3 to 0 eV": null, "0 to 0.3 eV": 0.25, "0 to 1.5 eV": 0.33}, "shares_at_the_fermi_level_percent": {"Yb 4f": 68, "P 3p": 15, "Hf 5d": 10, "Yb 5d": 6, "the rest": 1}, "states_at_the_fermi_level_per_eV_per_atom_of_its_element": {"Yb 5d": 0.089, "Yb 4f": 1.06, "Hf 5d": 0.15, "P 3p": 0.12}}, "structure": {"cell": {"a": 3.799, "c": 19.006}, "sites": [["Yb", "3a", 0, 0, 0], ["Hf", "3b", 0, 0, 0.5], ["P", "6c", 0, 0, 0.2443]], "relaxed_in": "r²SCAN", "starting_structure": "a guess, made by putting other elements into another crystal's structure, and relaxing or resizing it with learned potentials"}, "ground_state": {"method": "r²SCAN", "program": "our DFT code", "energy_above_hull_meV_per_atom": 0, "magnetic_order": "none"}, "notes_on_the_results": {"notes": ["Part of Yb 5d lies far down, among the s bands, which pull its lower mark down to −10.7 eV, and can pull its centre too, which comes out at −4.56 eV, so neither is given as a value.", "Part of Hf 5d lies far down, among the s bands, which pull its lower mark down to −9.0 eV, and can pull its centre too, which comes out at −3.51 eV, so neither is given as a value.", "No value is given for the mean density of states from −0.3 to 0 eV, since the k-mesh may be too coarse for it.", "Within 1.5 eV of the Fermi level the density of states, per eV and atom and averaged over about 0.1 eV, is highest (14.67) at −0.30 eV. It stays above half of that from −0.42 to −0.18 eV. Within 1.5 eV of the Fermi level it is lowest (0.11) at −0.80 eV."]}, "run_times": {"this_property": ["Our DFT code, r²SCAN single point with density of states (4 atoms, 11×11×11 k-mesh, 20×20×20 k-mesh for the density of states): 14 s on 16 vCPUs (Intel Xeon)."]}}